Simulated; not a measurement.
{"step": "Al(CH3)2Cl2* + ZrCl3* → Zr(CH3)Cl3* + Al(CH3)Cl2*", "face": "D0₂₃-ZrAl₃(110)", "about": "Part of a network of reactions for the thermal atomic layer deposition of ZrAl3 on itself. The slab was cut from the crystal at rev-vdW-DF2's lattice (a = 4.007, c = 17.296 Å), and is 8.6 Å thick, with its lowest 57% of atoms held and Al outermost. In rev-vdW-DF2 it had the lowest surface energy of 26 endings of 5 low-index faces that aren't polar, each in its smallest cell, at chemical potentials midway between those of the film's equilibria with its two neighbouring solids. In rev-vdW-DF2's tests of this slab with Cl, CO and an adatom, a finer k-mesh than the energies' moved an energy of adsorption by up to 0.03 eV (1.9%), a wider cell (where the site was the same) by 0.01 eV (0.7%), and more held layers by 0.05 eV (3.6%), where the percentages are of those energies' mean size. The film is taken to be this form of the crystal, though it may grow in another, or be amorphous.", "method": "Plane-wave PAW DFT in our DFT code. rev-vdW-DF2 made the structures and vibrations, from starts that learned potentials proposed, and r²SCAN+rVV10, optB88-vdW and RPBE are single points on those structures. optB88-vdW is close kin to rev-vdW-DF2, so their agreement shows little, and RPBE has no dispersion, so it binds large fragments too weakly. A star marks what is adsorbed. Each fragment is alone in its cell on a clean face, where a film that grows is crowded and rough. Energies are electronic, with no zero-point energy unless they say so. The slab is Al66Zr18, with its lowest 48 atoms held, in a cell of 1.47 nm² by 27.5 Å, with a dipole correction. Its k-mesh is 2×2 shifted for structures and 3×3 shifted for energies, which are extrapolated from a Gaussian smearing of 0.2 eV. Each energy had a search for lower electronic states. rev-vdW-DF2's also tested for a magnet, and the other methods have spin only where it found one. Wavenumbers are with the slab held still, so by the reduced mass the stretch of a bond to one of its atoms is too low, by up to about half where that atom is much the lighter. Reactants and products are each at their lowest found, and apart, from runs that aren't among those timed here. Atoms count as bonded within 1.22 times the sum of their covalent radii plus 0.1 Å, and hollows of different stacking aren't told apart.", "search": "The learned potential PET-MAD began 36 scans and 80 guesses with the bonds half made, and refined the lowest, which it also tried at 24 other places. Another learned potential climbed from 32 copies of the lowest tops. DFT tried 2 of the lowest paths, and a lower one may exist. Moves between sites and conformers are taken to be faster than the step. One calculator jumped between all these structures, which is the likely cause of any warning on its trajectory's energy.", "known_errors": ["Against 15 barriers of small molecules on Ru, Rh, Ir and NiAl, derived from measurements (three are those of functionals that match molecular beams, one of them RPBE), the mean absolute error was 0.41 eV (46% of the mean size) in rev-vdW-DF2, 0.50 (55%) in r²SCAN+rVV10, 0.35 (39%) in optB88-vdW and 0.16 (18%) in RPBE. On average rev-vdW-DF2 put the 7 from the gas 0.56 eV (77%) too low, the 5 splittings on the surface 0.29 eV (31%) too low and the 3 recombinations 0.28 eV (22%) too high. In rev-vdW-DF2, 29 differences between them of over 0.2 eV (0.87 on average) were 58% off, and 86% had the right sign. So rev-vdW-DF2 missed our pass mark (0.2 eV and 25%, with differences under 50% off and 85% right in sign). RPBE met it. Trends between faces are barely tested. No measured case had a halogen, a precursor or a large ligand, or was on Mo or a silicide.", "In all 26 whole reactions that were checked against tabulated enthalpies (of metal halides, carbonyls and RuO₄), all four methods put the way from the gaseous precursor to the film too far uphill, by a mean 1.6 to 1.9 eV a molecule (47% to 57% of the mean size). Their spread doesn't show this error, and how it's shared among the steps is unknown.", "A random 162 steps were searched again on PET-MAD alone, about three times as hard and from another seed. In rev-vdW-DF2 its top was over 0.1 eV lower (about 14% of a typical barrier) in 24, and that much higher in 11. Only 10 of the lower ones were converged saddles that lead to the products, and those were at most 0.5 eV lower.", "As a test of the program alone, VASP made r²SCAN+rVV10 single points on the same structures for 1099 steps of smaller fragments without spin. Its barriers differed from our DFT code's by a mean 0.004 eV (0.6% of their mean size), and by at most 0.03."], "outcome": "The top is a saddle that was converged on DFT's forces, with a negative curvature along its mode. DFT relaxations from its two sides gave the structures before and after it. Those could stop at 0.05 eV/Å, so either may be a shelf and no true minimum. It's the highest point of a path of several stages, not all of which DFT followed.", "top_above_the_reactants_eV": {"rev-vdW-DF2": 0.66, "r²SCAN+rVV10": 0.63, "optB88-vdW": 0.66, "RPBE": 0.79, "range": "0.16 eV, 23% of their mean size (0.03 eV without RPBE)"}, "reaction_energy_eV": {"rev-vdW-DF2": -0.93, "r²SCAN+rVV10": -1.07, "optB88-vdW": -0.79, "RPBE": -0.55, "range": "0.52 eV, 62% of their mean size (0.28 eV without RPBE)", "signs": "agree"}, "rates": {"about": "By transition-state theory, at kT/h over the highest in free energy of the top and the two sides, with no tunnelling, diffusion or count of equivalent paths. Where two fragments meet, a constant is per site, and is to be multiplied by both coverages. The adsorbate's atoms vibrate harmonically on a rigid slab, with imaginary modes and those under 50 cm⁻¹ raised to that, which understates the entropy of what is loosely bound.", "°C": [200, 300, 400], "forward": {"rev-vdW-DF2_zero_point_change_to_the_top_eV": -0.01, "rev-vdW-DF2_prefactor_over_the_top_at_300_°C_per_s": "8.5e+11", "log10_rate_constant_per_s": {"rev-vdW-DF2": [5.0, 6.2, 7.0], "r²SCAN+rVV10": [5.3, 6.5, 7.3], "optB88-vdW": [4.9, 6.1, 7.0], "RPBE": [3.6, 5.1, 6.1], "range": [1.7, 1.4, 1.2], "range_without_RPBE": [0.4, 0.4, 0.3]}}, "backward": {"rev-vdW-DF2_zero_point_change_to_the_top_eV": 0.01, "rev-vdW-DF2_prefactor_over_the_top_at_300_°C_per_s": "2.8e+13", "log10_rate_constant_per_s": {"rev-vdW-DF2": [-3.5, -0.6, 1.5], "r²SCAN+rVV10": [-4.7, -1.5, 0.7], "optB88-vdW": [-2.1, 0.6, 2.5], "RPBE": [-0.9, 1.6, 3.4], "range": [3.8, 3.1, 2.7], "range_without_RPBE": [2.6, 2.1, 1.8]}}}, "in_rev-vdW-DF2": {"apart": {"Al(CH3)2Cl2*": "Cl to 1 Al (×2)", "ZrCl3*": "Zr to 4 Al and 1 Zr; Cl to 1 Al (×3)", "Al(CH3)Cl2*": "Al to 4 Al and 1 Zr; Cl to 1 Al (×2)", "Zr(CH3)Cl3*": "Zr to 4 Al and 1 Zr; C to 1 Al; Cl to 1 Al (×3)"}, "along_the_path": {"before": {"eV_against_the_top_on_the_structures_mesh": -0.45, "parting_Al1–C2_Å": 2.03, "forming_C2–Zr12_Å": 2.59, "bonded": "Cl to 1 Al (×4); Zr to 4 Al and 1 Zr"}, "top": {"eV_against_the_top_on_the_structures_mesh": 0.0, "parting_Al1–C2_Å": 3.38, "forming_C2–Zr12_Å": 2.48, "bonded": "C to 1 Al; Zr to 4 Al and 1 Zr; Cl to 1 Al (×3)"}, "after": {"eV_against_the_top_on_the_structures_mesh": -0.43, "parting_Al1–C2_Å": 4.52, "forming_C2–Zr12_Å": 2.44, "bonded": "C to 1 Al; Cl to 1 Al (×4); Zr to 4 Al and 1 Zr"}}, "at_the_top": {"bonds_to_the_slab_Å": {"C2–Al(s)": [2.2], "Zr12–Al(s)": [2.94, 3.08, 3.13, 3.13], "Zr12–Zr(s)": [2.98], "Cl13–Al(s)": [2.46], "Cl14–Al(s)": [2.39], "Cl15–Al(s)": [2.49]}, "own_bonds_Å": {"Al1–C6": 1.94, "Al1–Cl10": 2.11, "Al1–Cl11": 2.11, "C2–Zr12": 2.48, "H5–Zr12": 2.32, "Zr12–Cl13": 2.51, "Zr12–Cl14": 2.56, "Zr12–Cl15": 2.5}, "bader_charge_e": -1.58, "bader_charges_e": {"Al1": 2.29, "C2": -0.7, "C6": -0.74, "Cl10": -0.82, "Cl11": -0.82, "Zr12": 1.45, "Cl13": -0.75, "Cl14": -0.77, "Cl15": -0.75}, "work_function_eV": {"clean": 4.21, "with_it": 3.97}, "d_band_centre_of_the_bonded_atoms_when_clean_eV": 1.24, "largest_move_of_a_slab_atom_Å": 0.19, "wavenumbers_cm-1": "26i 15 24 35 39 55 63 66 76 102 112 114 124 128 140 145 149 151 165 174 221 244 256 275 298 373 397 528 609 629 656 679 702 1181 1189 1350 1385 1401 1403 2796 2895 2944 2999 3015 3034", "structure_Å": "Al1 0.00 0.00 4.14; C2 -2.31 1.33 2.07; H3 -1.45 0.64 2.05; H4 -3.21 0.73 2.27; H5 -2.15 1.96 2.97; C6 -0.94 1.00 5.51; H7 -0.54 0.74 6.50; H8 -2.01 0.76 5.51; H9 -0.81 2.08 5.36; Cl10 1.83 0.68 3.34; Cl11 -0.57 -1.94 3.54; Zr12 -2.55 3.73 1.53; Cl13 -0.13 3.71 2.21; Cl14 -2.66 6.15 2.36; Cl15 -4.91 3.55 2.33; Al(s) -2.17 1.33 -0.12; Zr(s) -2.71 3.94 -1.44; Al(s) -3.24 6.41 0.05; Al(s) -5.21 4.40 0.01; Al(s) -0.04 3.43 -0.23"}}, "run_times": ["a search for a fragment's poses with the learned potential PET-MAD (95 atoms): 989 s on 16 vCPUs (Intel Xeon).", "a search for a step's saddles with the learned potential PET-MAD (99 atoms): 4,032 s on 16 vCPUs (Intel Xeon).", "rev-vdW-DF2 search for a saddle and its ends in our DFT code, with the learned potential PET-MAD choosing the steps (99 atoms): 1,627 s on 16 vCPUs (AMD EPYC).", "rev-vdW-DF2 relaxation of a slab in our DFT code (84 atoms): 34 s on 16 vCPUs (Intel Xeon).", "rev-vdW-DF2 single point on a slab in our DFT code, with a search for lower electronic states, 3 runs (84 to 99 atoms): 20 to 343 s each on 16 vCPUs (AMD EPYC).", "r²SCAN+rVV10 single point on a slab in our DFT code, with a search for lower electronic states, 2 runs (84 to 99 atoms): 112 to 139 s each on 16 vCPUs (AMD EPYC).", "optB88-vdW single point on a slab in our DFT code, with a search for lower electronic states, 2 runs (84 to 99 atoms): 53 to 71 s each on 16 vCPUs (AMD EPYC).", "RPBE single point on a slab in our DFT code, with a search for lower electronic states, 2 runs (84 to 99 atoms): 30 to 101 s each on 16 vCPUs (AMD EPYC, Intel Xeon).", "searches for saddles and their ends with a learned potential, and not DFT (99 atoms): 61 s on one shared H100.", "rev-vdW-DF2 force constants of an adsorbate by finite differences in our DFT code, 3 runs (99 atoms): 381 to 713 s each on 16 vCPUs (AMD EPYC, Intel Xeon)."]}